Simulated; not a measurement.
{"fragment": "CO", "formula": "CO", "covered_by": "CO*, 10 in the cell, or 8.9 a nm²", "face": "Mo(110)", "about": "Part of a network of reactions for the thermal atomic layer deposition of Mo on itself. The slab was cut from the crystal at rev-vdW-DF2's lattice (a = 3.149 Å), and is 6.7 Å thick, with its lowest 50% of atoms held. In rev-vdW-DF2's tests of this slab with Cl, CO and an adatom, a finer k-mesh than the energies' moved an energy of adsorption by up to 0.03 eV (1.5%), a wider cell (where the site was the same) by 0.02 eV (0.8%), and more held layers by 0.02 eV (0.9%), where the percentages are of those energies' mean size. ", "method": "Plane-wave PAW DFT in our DFT code. rev-vdW-DF2 made the structures and vibrations, from starts that learned potentials proposed, and r²SCAN+rVV10, optB88-vdW and RPBE are single points on those structures. optB88-vdW is close kin to rev-vdW-DF2, so their agreement shows little. RPBE has no dispersion, so it binds large fragments too weakly, to the slab and to each other. A star marks what is adsorbed. Energies are electronic, with no zero-point energy unless they say so. PET-MAD ran with D3 dispersion. The slab is Mo64, with its lowest 32 atoms held, in a cell of 1.12 nm² by 22.5 Å, with a dipole correction. Its k-mesh is 2×2 shifted for structures and 3×3 for energies, which are extrapolated from a Gaussian smearing of 0.2 eV. Each energy had a search for lower electronic states. rev-vdW-DF2's also tested for a magnet, and the other methods have spin only where it found one. In a bond or a structure the slab's atoms are marked (s) and the layer's (l), and z is from the slab's highest atom under the layer alone. Atoms count as bonded within 1.22 times the sum of their covalent radii plus 0.1 Å, and hollows of different stacking aren't told apart. Wavenumbers are with the slab held still, so by the reduced mass the stretch of a bond to one of its atoms is too low, by up to about half where that atom is much the lighter. The layer is held still too, so the stretch of a heavy atom's bond to one of its light atoms can be several times too low. The layer's copies are spectators, and whatever the equation names is added to them. Every structure has that same count, which stay whole on the slab but are arranged anew, and its energy is taken against the layer alone, as its own search arranged it, which needn't be the lowest way. What is added can squeeze the spectators into the rest of a small cell, which can cost more than on a wide face at this coverage. Only a metal atom that is added, bare or in a complex, may bond to spectators, and not if one of its ligands is their like. Any other bond to one counts as another species, and so as another step. Whether such a layer would form, or last at a process's temperature, isn't tested here.", "the_layer_alone_in_rev-vdW-DF2": {"copies_by_their_bonds": {"C to 3 Mo": 6, "C to 1 Mo": 3, "C to 2 Mo": 1}}, "known_errors": ["Against 9 binding energies of H, O and small molecules on Ru, Rh and Ir, derived from measurements, the mean absolute error was 0.33 eV (29% of the mean size) in rev-vdW-DF2, 0.49 (43%) in r²SCAN+rVV10, 0.33 (29%) in optB88-vdW and 0.29 (25%) in RPBE. In rev-vdW-DF2, all of them were too strong. RPBE's error is mostly that of NH₃ and two alkanes, which it binds too weakly or not at all. In rev-vdW-DF2, 7 differences between them of over 0.2 eV (0.61 on average) were 25% off, and 100% had the right sign. So rev-vdW-DF2 missed our pass mark (0.2 eV and 25%, with differences under 50% off and 85% right in sign). Trends between faces are barely tested. No measured case had a halogen, a precursor or a large ligand, or was on Mo or a compound.", "That check is of clean faces. Among spectators only two values were checked, water's binding among O on Ru and CO's barrier to burning among O on Rh (with 0.44 of a layer, against the measured 0.5), and the mean absolute error was 0.18 eV (20% of the mean size) in rev-vdW-DF2, 0.33 (37%) in r²SCAN+rVV10, 0.18 (21%) in optB88-vdW and 0.27 (30%) in RPBE. These are too few for a pass.", "A lower arrangement may exist. A fragment that is no step's reactant has seldom had such a start.", "Of 161 random states and tops on covered faces, a search twice as long from another seed found one lower by over 0.1 eV for 29 (18%), by 1.12 eV at most, and only a higher one for 25. It found one for 1 of the 2 that had none.", "In 14 random cases with no spin in the narrower cells, VASP's r²SCAN+rVV10 gave the saddles' heights over their two ends within 0.008 eV of this program's on average (1.0% of their mean size), and 0.04 eV at worst."], "search": "The learned potential PET-MAD relaxed 56 starts, and then 32 changes to the lowest. Another learned potential relaxed the lowest again. DFT relaxed 5 of the proposed structures.", "reaction": "CO(g) → CO*", "its_energy_eV": {"covered": {"rev-vdW-DF2": -1.72, "r²SCAN+rVV10": -1.98, "optB88-vdW": -1.67, "RPBE": -0.84, "range": "1.14 eV, 73% of their mean size (0.31 eV without RPBE)", "signs": "agree"}, "clean": {"rev-vdW-DF2": -1.97, "r²SCAN+rVV10": -2.17, "optB88-vdW": -1.91, "RPBE": -1.45}}, "rise_from_the_clean_face_eV": {"rev-vdW-DF2": 0.26, "r²SCAN+rVV10": 0.19, "optB88-vdW": 0.24, "RPBE": 0.61, "range": "0.42 eV, 129% of their mean size (0.07 eV without RPBE)", "signs": "agree"}, "in_rev-vdW-DF2": {"bonded": "C to 3 Mo; O to 1 Mo", "bonded_on_the_clean_face": "C to 2 Mo; O to 1 Mo", "bonds_to_the_slab_Å": {"C1–Mo(s)": [2.0, 2.21, 2.59], "O2–Mo(s)": [2.25]}, "own_bonds_Å": {"C1–O2": 1.24}, "bader_charge_e": -0.88, "bader_charges_e": {"C1": 0.19, "O2": -1.07}, "work_function_eV": {"the_layer_alone": 6.42, "with_it": 6.53}, "wavenumbers_cm-1": "133 190 291 400 484 1453", "to_the_nearest_spectators_Å": ["C1–C(l) 2.95", "O2–O(l) 2.98", "C1–C(l) 3.24"], "structure_Å": "C1 0.00 0.00 1.32; O2 -0.46 -0.89 2.05; Mo(s) -0.93 -1.43 -0.08; Mo(s) -1.84 1.17 -0.09; Mo(s) 0.87 1.12 -0.09; C(l) -2.42 1.60 1.81; O(l) 1.40 -3.13 2.66; C(l) 2.64 1.84 1.59"}, "run_times": ["a search for a fragment's layers with the learned potential PET-MAD (104 atoms): 2,762 s on 16 vCPUs (AMD EPYC).", "anneals by molecular dynamics, and relaxations with a learned potential, and not DFT (84 atoms): 120 s on one shared H100.", "relaxations with a learned potential, and not DFT, 2 runs (84 to 86 atoms): 2 to 4 s each on one shared H100.", "rev-vdW-DF2 relaxation of a slab in our DFT code, 9 runs (84 to 86 atoms): 126 to 334 s each on 16 vCPUs (AMD EPYC, Intel Xeon).", "rev-vdW-DF2 single point on a slab in our DFT code, with a search for lower electronic states, 4 runs (84 to 86 atoms): 24 to 1,070 s each on 16 vCPUs (AMD EPYC, Intel Xeon).", "a search for a fragment's poses with the learned potential PET-MAD (66 atoms): 71 s on 16 vCPUs (AMD EPYC).", "a search for a fragment's poses among spectators with the learned potential PET-MAD (86 atoms): 504 s on 16 vCPUs (Intel Xeon).", "r²SCAN+rVV10 single point on a slab in our DFT code, with a search for lower electronic states, 2 runs (84 to 86 atoms): 115 to 190 s each on 16 vCPUs (AMD EPYC, Intel Xeon).", "optB88-vdW single point on a slab in our DFT code, with a search for lower electronic states, 2 runs (84 to 86 atoms): 56 to 57 s each on 16 vCPUs (AMD EPYC).", "RPBE single point on a slab in our DFT code, with a search for lower electronic states, 2 runs (84 to 86 atoms): 35 to 52 s each on 16 vCPUs (AMD EPYC).", "rev-vdW-DF2 force constants of an adsorbate by finite differences in our DFT code (86 atoms): 216 s on 16 vCPUs (AMD EPYC)."]}